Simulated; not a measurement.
{"formula": "FeCo2Ir", "space_group": "Fm-3m", "property": "magnetic ground state among collinear orders", "method": {"name": "r²SCAN", "program": "dft", "known_error": "On metals of V to Ni other than oxides and halides in our tests, it told rightly whether a magnet has a net moment or is an antiferromagnet in 82 of 96, made strong magnets' net moments 14% too large on average, and gave moments to 13 of 22 that have no magnetic order. Its competing phases and elements may have used any of our builds. Put on one zero, their energies agreed within 0.13 meV per atom in nine of ten, but about one magnetic run in fifty ended in another state."}, "notes": ["The moments are spins alone, and a site's is that within a sphere whose radius is about 0.4 of its atom's shortest bond.", "The values with spin–orbit coupling rest on a further run, with no atom moved and the spins started along c. All the others leave it out.", "Moments that are too large can reverse the polarisation's sign, as they do in iron.", "r²SCAN puts the magnetic metals Cr, Fe and Co too low in energy beside many of their compounds, so one that has been made can seem unstable, most of all where that element is among its competing phases.", "In our tests r²SCAN made most magnetic metals' net moments too large, a few by over half. A weak moment can be several times too large, and even a large one may not be real.", "The magnetic orders were compared without spin–orbit coupling, which is strong on Ir, and can change which is lowest."], "caution": "Some of these results are doubtful; see the notes after them.", "values": {"magnetic_order": "ferromagnetic", "kind_of_order_is_decided_in_this_method": true, "net_moment_μB_per_formula_unit": 8.03, "magnetisation_T": 1.89, "site_moments_μB": {"Fe": 3.12, "Co": 2.14, "Ir": 0.93}, "spin_polarisation_at_fermi_level_percent": -67, "with_spin_orbit": {"sizes_of_spin_moments_μB": {"Fe": 3.13, "Co": 2.12, "Ir": 0.91}, "net_spin_moment_μB_per_formula_unit": 8.0}, "without_it_on_the_same_k_points": {"sizes_of_spin_moments_μB": {"Fe": 3.12, "Co": 2.14, "Ir": 0.94}, "net_spin_moment_μB_per_formula_unit": 8.05}, "list_of_orders": [{"order": "parallel spins", "energy_meV_per_magnetic_atom": 0}, {"order": "spins opposed in 1/4 of the Co–Fe pairs at 2.52 Å, 1/3 of the Co–Co pairs at 2.91 Å and half of the Fe–Fe pairs at 4.12 Å", "energy_meV_per_magnetic_atom": 228}, {"order": "spins opposed in half of the Co–Fe pairs at 2.52 Å, 2/3 of the Co–Co pairs at 2.91 Å and none of the Fe–Fe pairs at 4.12 Å", "energy_meV_per_magnetic_atom": 256}, {"order": "spins opposed in half of the Co–Fe pairs at 2.52 Å, all of the Co–Co pairs at 2.91 Å and none of the Fe–Fe pairs at 4.12 Å", "energy_meV_per_magnetic_atom": 262}, {"order": "Co opposed to Fe (spins opposed in all of the Co–Fe pairs at 2.52 Å, none of the Co–Co pairs at 2.91 Å and none of the Fe–Fe pairs at 4.12 Å) (1.7 μB on Co)", "energy_meV_per_magnetic_atom": 437}]}, "structure": {"cell": {"a": 5.829}, "sites": [["Fe", "4a", 0, 0, 0], ["Co", "8c", 0.25, 0.25, 0.25], ["Ir", "4b", 0.5, 0.5, 0.5]], "relaxed_in": "r²SCAN", "starting_structure": "a calculated one from the Alexandria database"}, "ground_state": {"method": "r²SCAN", "program": "dft", "energy_above_hull_meV_per_atom": 54}, "notes_on_the_results": {"notes": ["By their coarse meshes of k-points, the list's energies can be several meV off.", "The polarisation is averaged over about 0.1 eV, and is negative since it favours the minority spin.", "The crystal's relaxation began in space group Pmmn with 8 atoms in the primitive cell, and ended within 0.03 Å of the higher symmetry of space group Fm-3m.", "This is the lowest state found from 21 collinear starts. The list's distances and energies, per Fe or Co atom, are from rougher runs with fewer k-points, on the structure relaxed from parallel spins. One opposed order ends in a cell of another shape, which differs from this one by a strain of up to 11%, and lies 143 meV per Fe or Co atom above this state. That isn't a coupling of the spins. An order that turns over less often, as with two layers up and two down, or unevenly, as with one spin in four, lies closer to parallel spins, at +143 meV per Fe or Co atom with the full k-points, but isn't counted as the best other state. The list leaves out further states, from +276 up."]}}